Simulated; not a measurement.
{"formula": "BaBrF", "space_group": "P4/nmm", "property": "lattice thermal conductivity", "of": {"temperature_K": 300}, "method": {"name": "the phonons' Boltzmann equation with three-phonon, four-phonon and isotope scattering, and wave-like tunnelling between branches, on forces from r²SCAN+rVV10", "program": "The DFT code, phono3py 4.13 and FourPhonon 1.3, with our own scripts for the force constants", "known_error": "In our test of r²SCAN near 300 K on 44 crystals that are bonded in three dimensions, it lay typically 13% above single crystals' measured values and 50% above polycrystals', and one in ten was off by a factor of 2."}, "notes": ["The conductivity is a mean over directions, for the perfect lattice as it is at 0 K, whether or not that survives to this temperature.", "The force constants were fitted to the forces in 108 randomly displaced supercells, with Born charges found by perturbation theory with r²SCAN.", "The strongest bonds set the cubic forces' share, which says little of a loosely held atom.", "The carriers' medians are weighted by the heat that each mode carries, and that of the free path needn't be the product of the other two. These medians follow whichever modes still carry the heat, so more scattering can raise them.", "Branches are counted from the lowest at each wavevector.", "The phonons' mesh has 2,025 wavevectors, and a listed mode's share of the heat is that of all its equivalent wavevectors together. The modes nearest Γ also stand for the longer waves that the mesh misses, so their shares, and those of the lowest frequencies, depend on the mesh.", "Tunnelling between branches is in the conductivity, and is left out of the shares of the heat and of the medians.", "The grains' walls are taken to scatter every phonon. The values by axis within one grain have the bulk crystal's tunnelling.", "Wavevectors q are in the reciprocal axes of the conventional cell.", "The remaining notes are on the crystal's structure and ground state.", "The gap of a halide in r²SCAN+rVV10 is typically 25 to 35% too narrow, by our tests."], "caution": "Some of these results are doubtful; see the notes after them.", "values": {"conductivity_W_per_m_K": 3.0, "conductivity_by_axis_W_per_m_K": {"a": 3.3, "b": 3.3, "c": 2.3}, "isotopically_pure_conductivity_W_per_m_K": 3.0, "conductivity_in_100_nm_grains_W_per_m_K": 2.4, "conductivity_by_axis_within_one_100_nm_grain_W_per_m_K": {"a": 2.6, "b": 2.6, "c": 1.9}, "frequency_below_which_heat_is_carried_in_100_nm_grains_cm-1": {"50%": 63, "90%": 110}, "percent_of_heat_by_the_lowest_three_branches_in_100_nm_grains": 63, "lattice_thermal_diffusivity_mm2_per_s": 1.9, "isochoric_heat_capacity_MJ_per_m3_K": 1.59, "heat_carriers": {"median_free_path_nm": 13, "median_speed_km_per_s": 1.7, "median_lifetime_ps": 7.7, "percent_of_heat_capacity_that_carries_half_the_heat": 4.2}, "frequency_below_which_heat_is_carried_cm-1": {"50%": 55, "90%": 106}, "percent_of_heat_by_frequency_cm-1": {"0 to 25": 18, "25 to 50": 26, "50 to 75": 25, "75 to 100": 17, "100 to 125": 8, "125 to 150": 1, "150 to 175": 0, "175 to 200": 0, "200 to 225": 2, "over 225": 4}, "percent_of_heat_by_branch": {"1": 22, "2": 22, "3": 26, "4": 3, "5": 4, "6": 5, "7 to 18": 18}, "modes_that_carry_the_most_heat": [{"branch": 3, "at": "q = (1/15, 0, 0)", "equivalent_wavevectors": 4, "frequency_cm-1": 19, "speed_km_per_s": 3.7, "lifetime_ps": 88, "percent_of_heat": 4.2}, {"branch": 2, "at": "q = (1/15, 1/15, 0)", "equivalent_wavevectors": 4, "frequency_cm-1": 14, "speed_km_per_s": 2.0, "lifetime_ps": 160, "percent_of_heat": 2.0}, {"branch": 3, "at": "q = (1/15, 0, 1/9)", "equivalent_wavevectors": 8, "frequency_cm-1": 26, "speed_km_per_s": 3.6, "lifetime_ps": 23, "percent_of_heat": 1.9}, {"branch": 1, "at": "q = (1/15, 0, 1/9)", "equivalent_wavevectors": 8, "frequency_cm-1": 12, "speed_km_per_s": 1.7, "lifetime_ps": 78, "percent_of_heat": 1.3}, {"branch": 2, "at": "q = (1/15, 1/15, 1/9)", "equivalent_wavevectors": 8, "frequency_cm-1": 18, "speed_km_per_s": 2.0, "lifetime_ps": 52, "percent_of_heat": 1.2}, {"branch": 3, "at": "q = (2/15, 1/15, 1/9)", "equivalent_wavevectors": 16, "frequency_cm-1": 45, "speed_km_per_s": 3.5, "lifetime_ps": 9.8, "percent_of_heat": 1.1}, {"branch": 1, "at": "q = (1/15, 0, 0)", "equivalent_wavevectors": 4, "frequency_cm-1": 10, "speed_km_per_s": 2.0, "lifetime_ps": 73, "percent_of_heat": 1.1}, {"branch": 3, "at": "q = (1/15, 1/15, 1/9)", "equivalent_wavevectors": 8, "frequency_cm-1": 32, "speed_km_per_s": 3.6, "lifetime_ps": 14, "percent_of_heat": 1.0}], "heat_capacity_weighted_anharmonic_linewidth_percent_of_frequency": 2.0, "cubic_forces_at_classical_thermal_displacements_percent_of_harmonic": 20, "four_phonon_percent_of_heat_carrying_phonons_scattering": 14, "tunnelling_percent_of_conductivity": 4}, "structure": {"origin_choice": 2, "cell": {"a": 4.497, "c": 7.394}, "sites": [["Ba", "2c", 0.25, 0.25, 0.1913], ["Br", "2c", 0.25, 0.25, 0.6506], ["F", "2a", 0.75, 0.25, 0]], "relaxed_in": "r²SCAN+rVV10", "starting_structure": "a measured one from the Crystallography Open Database"}, "ground_state": {"method": "r²SCAN+rVV10", "program": "dft", "energy_above_hull_meV_per_atom": 0, "magnetic_order": "none"}, "notes_on_the_results": {"notes": ["The conductivity would be 21% higher without four-phonon scattering, and 1% lower in the relaxation-time approximation.", "Our own correction for the longest sound waves, which phono3py's mesh samples poorly, gives 6% of the conductivity.", "Tunnelling isn't calculated again for the mean values without four-phonon scattering, with one isotope of each element and in grains, but is held at 0.11 W/(m K).", "By the fitted force constants, the lowest optical mode at Γ is 77 cm⁻¹, moving the atoms mostly perpendicular to c, with 61% of its kinetic energy on Ba and 39% on Br; and the lowest mode of the waves that double the cell, at Z, is 35 cm⁻¹, moving the atoms mostly perpendicular to c, with 71% of its kinetic energy on Ba and 20% on Br. Under 40 cm⁻¹ the fit can be off by tens of cm⁻¹, and can hide a weak instability.", "A separate calculation of its harmonic spectrum, by frozen waves, found no imaginary mode at its own wavevectors."]}, "run_times": {"this_property": ["Drawing of randomly displaced supercells: 1 s on 4 vCPUs (AMD EPYC).", "r²SCAN+rVV10 single point, 112 runs: from 8 s (24 atoms, 4 k-points) to 24 s (30 atoms, 2×2×2 k-mesh) on 4 vCPUs (AMD EPYC), summing to 29 min.", "r²SCAN DFPT permittivity and Born charges with their ground state (6 atoms, 75 k-points, further k-points of its own for the field's response): 16 s on 4 vCPUs (AMD EPYC).", "phono3py and FourPhonon, phonon Boltzmann transport with three-phonon scattering and randomly sampled four-phonon processes, after a fit of force constants to given forces (6 atoms, 2,025 three-phonon q-points): 3.8 min on 16 vCPUs (AMD EPYC).", "Together these used 2.9 vCPU-hours."]}}